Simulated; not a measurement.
{"formula": "CuBr", "space_group": "F-43m", "property": "the electronic permittivity and Born charges in a chosen functional, on the same structure", "method": {"name": "the electrons' response, starting from the crystal as relaxed in r²SCAN", "program": "our DFT code", "settings": {"functional": "hse06"}, "run_in": "HSE06", "as_run": ["Our DFT code calculated the response to a field by perturbation theory in HSE06, on the structure from r²SCAN."], "by_quantity": ["birefringence: HSE06, on the structure from r²SCAN, of the electrons alone, at long wavelengths; in size", "electronic permittivity: HSE06, on the structure from r²SCAN", "refractive index: HSE06, on the structure from r²SCAN, of the electrons alone, at long wavelengths"], "in_general": "Perturbation theory in the chosen functional, with no U, gives the electrons' response to a uniform field, with local fields and exchange and correlation. The structure and magnetic order stay the ground state's, so a difference between functionals is the electrons' alone. Against about 20 crystals' measurements, the mean permittivity in PBEsol was typically 10% high, in r²SCAN 4% high and in HSE06 2% off, more at narrow gaps. Our DFT code, or in a repeat VASP, gives the permittivity and the Born charges, and our own scripts impose the crystal's symmetry and the charges' sum rule, and take square roots for the indices."}, "notes": ["Our DFT code calculated the response to a field by perturbation theory in HSE06, on the structure from r²SCAN."], "structure": {"cell": {"a": 5.656}, "sites": [["Cu", "4a", 0, 0, 0], ["Br", "4c", 0.25, 0.25, 0.25]], "relaxed_in": "r²SCAN", "starting_structure": "a measured one from the Crystallography Open Database"}, "values": {"electronic_permittivity_in_HSE06": 4.26, "refractive_index_in_HSE06": 2.063, "birefringence_in_HSE06": 0}, "notes_on_the_results": {"notes": ["Electronic permittivity ε∞, with the ions held: 4.26. Well below the gap and above the vibrations, the mean gives a refractive index of 2.063.", "Born charges in e, as means over directions: Cu +1.09, Br −1.09."]}, "run_times": {"this_calculation": ["Our DFT code, HSE06 single point (2 atoms, 6×6×6 k-mesh): 4 s on 16 vCPUs (Intel Xeon).", "Our DFT code, HSE06 DFPT permittivity and Born charges with their ground state (2 atoms, 6×6×6 k-mesh, 6×6×6 k-mesh for the field's response in a reduced basis, 3×3×3 k-mesh for the exact exchange in that response): 2.3 min on 16 vCPUs (Intel Xeon).", "Together these used 38 vCPU-minutes."]}}